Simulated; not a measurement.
{"formula": "CaZnMn(AsO4)2(OH)·H2O", "space_group": "P1", "property": "effective masses", "method": {"name": "r²SCAN+U without spin–orbit coupling or phonons, as the bare bands' conductivity masses, averaged over each edge's carriers at 300 K", "program": "The DFT code and BoltzTraP2 26.3.1"}, "notes": ["A carrier's mass is the harmonic mean over directions.", "The distance to the next band is the least at one k-point, among the states within 0.1 eV of the edge.", "The moments are held in their order, which a real crystal may have lost at 300 K. Another order, even of nearly the same energy, can halve or double a heavy mass.", "Values are capped at 50 mₑ. A heavier mass is only rough, and the interpolation's noise can make it far too light.", "These masses can depend strongly on the U, and with the same U two codes differed by a quarter in one of our tests. Real carriers in such a crystal may hop as small polarons, which are left out.", "The remaining notes are on the crystal's structure and ground state.", "In our tests on oxides, the gap in r²SCAN with a U missed measured ones by 0.5 eV on average, and was about as often too wide as too narrow.", "r²SCAN+U can choose the wrong magnetic order, or give one to a crystal that really has none."], "caution": "Some of these results are doubtful; see the notes after them.", "values": {"electron_mass_mₑ": 34, "electron_masses_by_direction_mₑ": {"along c": 15, "at 6° from a": "over 50", "normal to the ac plane": "over 50"}, "electron_density_of_states_mass_mₑ": 14, "effective_density_of_conduction_states_at_300_K_per_cm3": 1.3e+21, "distance_to_the_next_conduction_band_of_its_spin_eV": 1.6, "hole_mass_mₑ": 26, "hole_masses_by_direction_mₑ": {"at 15° from the normal to the ac plane": 17, "at 13° from c": 30, "at 14° from the normal to the bc plane": 49}, "hole_density_of_states_mass_mₑ": 14, "effective_density_of_valence_states_at_300_K_per_cm3": 1.3e+21, "distance_to_the_next_valence_band_of_its_spin_eV": 0.5}, "structure": {"cell": {"a": 5.473, "b": 5.531, "c": 7.312, "alpha": 111.13, "beta": 96.38, "gamma": 109.9}, "sites": [["Ca", "1a", -0.0009, 0.0002, 0.0003], ["Zn", "1a", 0.9977, 0.9851, 0.496], ["Mn", "1a", 0.5043, 0.4986, 0.4979], ["H", "1a", 0.0303, 0.4926, 0.5209], ["H", "1a", 0.2088, 0.544, 0.7463], ["H", "1a", 0.79, 0.4553, 0.2649], ["As", "1a", 0.4136, 0.7882, 0.2006], ["As", "1a", 0.5855, 0.2093, 0.798], ["O", "1a", 0.1698, 0.4427, 0.5906], ["O", "1a", 0.2458, 0.7051, 0.967], ["O", "1a", 0.2481, 0.0768, 0.762], ["O", "1a", 0.3096, 0.032, 0.3489], ["O", "1a", 0.3202, 0.4947, 0.2532], ["O", "1a", 0.6779, 0.5044, 0.747], ["O", "1a", 0.6841, 0.9643, 0.6454], ["O", "1a", 0.7504, 0.923, 0.2373], ["O", "1a", 0.7532, 0.2909, 0.0303], ["O", "1a", 0.8296, 0.5547, 0.4167]], "relaxed_in": "r²SCAN+U (U = 1.7 eV on Mn)", "starting_structure": "a calculated one from the Materials Project"}, "ground_state": {"method": "r²SCAN+U", "program": "dft", "energy_above_hull_meV_per_atom": 0, "magnetic_order": "antiferromagnetic"}, "notes_on_the_results": {"notes": ["Electrons: 14.6 mₑ along c, 56 at 6° from a and 580 normal to the ac plane, with a harmonic mean of 34.0. Their density-of-states mass, with all bands and valleys, is 13.9 mₑ. At the edge's own wavevector, the next band of its spin lies 1.96 eV higher. Among the states within 0.1 eV of the edge, that vertical distance falls to about 1.60 eV.", "The gap of these bands, 1.89 eV, is well under HSE06's, 3.48, but HSE06 can overstate the gaps of such compounds, so either may be the nearer.", "The magnetic cell is twice as large as the crystal's primitive cell. That folds the bands, so the next band can be the same one, brought from another wavevector."], "on_the_method": {"known_error": "We have no test on magnets or on bands as narrow as its electrons' and holes', whose masses depend strongly on the functional and the U, and whose real carriers often hop as small polarons."}}, "run_times": {"this_property": ["r²SCAN+U single point with band energies, 5 runs (36 atoms, 120 k-points, spin-polarised): from 54 s (bands at 1 k-point) to 4.2 min (bands at 320 k-points) on 16 vCPUs, summing to 14 min.", "BoltzTraP2, band interpolation and Boltzmann transport (36 atoms, 4 bands, 212 irreducible k-points): 4 s on 4 vCPUs (AMD EPYC).", "Together these used 3.6 vCPU-hours."]}}